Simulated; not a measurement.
{"formula": "Ba3SbN", "space_group": "P6_3/mmc", "property": "Bader charges", "method": {"name": "r²SCAN+rVV10, with Bader's analysis of the density", "program": "our DFT code", "known_error": "In our tests on over 100 crystals, our DFT code's and VASP's mean charges of an element differed by 0.01 e in the median, and by about 0.3 e at most, in perchlorates, where our DFT code's match a calculation with all the electrons."}, "notes": ["A Bader charge is not an oxidation state: in a salt it's usually smaller, and in an alloy it also counts how the atoms share the space.", "Our own script averages the atoms' charges, and gives any maximum of the density on a bond between two like atoms of a non-metal or metalloid to those atoms.", "The values leave out spin–orbit coupling.", "The remaining notes are on the crystal's structure and ground state.", "Without spin–orbit coupling, a narrow gap in r²SCAN+rVV10 of a compound of Sb, Te, Hg or Tl can be too wide as well as too narrow."], "caution": "The crystal's structure or ground state is in some doubt; see the notes after the results.", "structure": {"cell": {"a": 7.529, "c": 6.626}, "sites": [["Ba", "6h", 0.8396, 0.6792, 0.25], ["Sb", "2c", "1/3", "2/3", 0.25], ["N", "2a", 0, 0, 0]], "relaxed_in": "r²SCAN+rVV10", "starting_structure": "a calculated one from the Materials Project"}, "values": {"mean_charges_e": {"Ba": 1.24, "Sb": -1.93, "N": -1.78}, "mean_basin_volumes_Å3": {"Ba": 29.0, "Sb": 58.3, "N": 17.4}}, "ground_state": {"method": "r²SCAN+rVV10", "program": "our DFT code", "energy_above_hull_meV_per_atom": 0, "magnetic_order": "none"}, "notes_on_the_results": {"notes": ["The remaining notes are on the crystal's structure and ground state.", "Learned potentials relaxed some other structures of this formula and put them higher, and DFT didn't calculate them, so one may still be lower."]}, "run_times": {"this_property": ["Our DFT code, r²SCAN+rVV10 single point with Bader charges (10 atoms, 150 k-points): 25 s on 4 vCPUs (AMD EPYC)."]}}